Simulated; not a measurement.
{"formula": "Ti6ZnSb", "space_group": "Pm-3", "property": "relaxed structure and formation energy", "method": {"name": "r²SCAN", "program": "dft", "known_error": "On alloys and other crystals with few anions or none in our tests, it missed measured formation enthalpies by 0.05 eV per atom and volumes by 1.5% on average. Its competing phases and elements may have used any of our builds. Put on one zero, their energies agreed within 0.13 meV per atom in nine of ten, but about one magnetic run in fifty ended in another state."}, "notes": ["The hull is built from a list of measured and predicted phases of these elements, in the same method. Most of those were relaxed by a learned potential and then loosely by DFT, which in a few left the potential's cell as it was.", "In our tests the cohesive energies of 22 transition metals missed by 0.4 eV per atom on average, and a compound carries its elements' errors in proportion.", "The states at the Fermi level are averaged over about 0.1 eV.", "The formation energy is relative to ω-Ti (lower in r²SCAN than its usual form), hcp Zn and rhombohedral Sb.", "Our list of phases has no other structure of this formula, so none was compared.", "r²SCAN can give a metal moments that are too large, or that the real one lacks, and can choose the wrong order."], "caution": "Some of these results are doubtful; see the notes after them.", "values": {"formation_energy_eV_per_atom": -0.263, "energy_above_hull_meV_per_atom": 26, "cohesive_energy_eV_per_atom": 4.28, "band_gap_eV": 0.0, "states_at_fermi_level_per_eV_per_atom": 0.94, "unenhanced_sommerfeld_coefficient_mJ_per_K2_per_mol_of_atoms": 2.21, "density_g_per_cm3": 5.79, "volume_Å3_per_atom": 16.99, "magnetic_order": "ferrimagnetic", "kind_of_order_is_decided_in_this_method": false, "net_moment_μB_per_formula_unit": 1.15, "formation_energy_with_spin_orbit_eV_per_atom": -0.262, "band_gap_with_spin_orbit_eV": 0.0, "states_at_fermi_level_with_spin_orbit_per_eV_per_atom": 0.94, "dimensions_of_bonding": 3, "is_polar": false, "nearest_neighbours_Å": {"Ti–Ti": 2.5, "Ti–Zn": 2.86, "Ti–Sb": 2.89}, "neighbours": {"Ti": "10 Ti (1 at 2.50, 1 at 2.64 and 8 at 3.15 Å), 2 Zn at 2.86 Å and 2 Sb at 2.89 Å", "Zn": "12 Ti at 2.86 Å [distorted icosahedron]", "Sb": "12 Ti at 2.89 Å [icosahedron]"}, "lowest_mixture_of_other_formulas": [{"formula": "Ti3Sb", "space_group": "Pm-3n", "share_of_atoms": 0.5, "formation_energy_eV_per_atom": -0.444, "structure_is_from": "the Materials Project"}, {"formula": "Ti2Zn", "space_group": "I4/mmm", "share_of_atoms": 0.375, "formation_energy_eV_per_atom": -0.18, "structure_is_from": "the Materials Project"}, {"formula": "Ti", "share_of_atoms": 0.125}], "energy_above_that_mixture_meV_per_atom": 26}, "structure": {"cell": {"a": 5.142}, "sites": [["Ti", "6f", 0.2434, 0, 0.5], ["Zn", "1a", 0, 0, 0], ["Sb", "1b", 0.5, 0.5, 0.5]], "relaxed_in": "r²SCAN", "before_relaxation": {"source": "a calculated one from the Open Quantum Materials Database", "space_group": "Pm-3", "cell": {"a": 5.124}, "sites": [["Ti", "6f", 0.2431, 0, 0.5], ["Zn", "1a", 0, 0, 0], ["Sb", "1b", 0.5, 0.5, 0.5]]}}, "notes_on_the_results": {"notes": ["A learned potential took the first steps in at least one of the crystal's relaxations, and DFT finished the one that gave this structure. The crystal may be unstable against a distortion of lower symmetry.", "The values with spin–orbit coupling rest on a further run, with no atom moved and the spins started along c. All the others leave it out. The coupling's change in the states at the Fermi level is only rough, above all near a band's edge, since its tetrahedra aren't corrected for the bands' curvature.", "The relaxed crystal is itself among the listed phases, one from OQMD.", "The magnetic order is undecided.", "In its magnetic order, a distortion strains the crystal by up to 0.4% and shifts atoms by up to 0.01 Å, which is averaged out in the structure that is given.", "The search for the ground state also went on from the structure and moments of another calculation of this crystal, which had ended lower than its usual starts, and whose times aren't counted here. That calculation began from the same starting structure."]}, "run_times": {"relaxation_and_ground_state": ["The learned potential PET-MAD, first guess at the structure, which DFT may not use (8 atoms): 14 s on 4 vCPUs (AMD EPYC).", "r²SCAN single point, 12 runs: from 7 s (8 atoms, 5×5×5 k-mesh, spin-polarised) to 7.0 min (16 atoms, 320 k-points, spin-polarised) on 4 vCPUs, summing to 18 min.", "r²SCAN single point, 6 runs (spin-polarised, light settings): from 11 s (16 atoms, 6×6×6 k-mesh) to 33 s (8 atoms, 432 k-points) on 16 vCPUs (AMD EPYC), summing to 1.7 min.", "r²SCAN relaxation (8 atoms, 250 k-points, spin-polarised, 4 steps): 9 s on 16 vCPUs (AMD EPYC).", "r²SCAN relaxation, 2 runs (16 atoms, 144 k-points, spin-polarised, 2 steps): 3.3 to 4.8 min each on 4 vCPUs (Intel Xeon).", "r²SCAN relaxation (16 atoms, 144 k-points, spin-polarised, 6 steps): 1.9 min on 16 vCPUs (AMD EPYC).", "r²SCAN single point (16 atoms, 432 k-points, spin-polarised): 62 s on 16 vCPUs (AMD EPYC).", "r²SCAN single point (16 atoms, 320 k-points, spin-polarised): 2.6 min on 4 vCPUs (Intel Xeon).", "r²SCAN single point with band energies (16 atoms, 320 k-points, bands at 154 k-points, spin-polarised): 4.3 min on 4 vCPUs (Intel Xeon).", "r²SCAN single point with density of states (16 atoms, 64 k-points, 512-point k-mesh for the density of states, spin-polarised): 93 s on 4 vCPUs (Intel Xeon).", "r²SCAN+SOC single point with density of states (16 atoms, 64 k-points, 512-point k-mesh for the density of states): 11 min on 16 vCPUs (Intel Xeon).", "Together these used 6.6 vCPU-hours."]}}